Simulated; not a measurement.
{"formula": "Cu2UO2(PO4)2", "space_group": "C2/m", "property": "surface energy and band edges", "of": {"face": "(0 0 1)", "termination": "half a plane of Cu, with O at 0.78 Å beneath it as cut"}, "method": {"name": "r²SCAN on a slab, with HSE06 for the band edges that are marked so", "program": "dft", "known_error": "Magnets with a gap are untested, and on ten faces of other crystals ionisation energies were on average 0.8 eV too low in r²SCAN and 0.4 eV off in HSE06, and up to 1.7 and 1.1 too low."}, "notes": ["The slab was started in the crystal's magnetic order, and no other was tried at the face.", "The band edges are the crystal's own, and leave out the face's states in the gap.", "The moments are sizes, for each element's outermost atoms, however deep those lie. Each is within a sphere whose radius is about 0.4 of its atom's shortest bond, so a change in that bond at the face changes the value by that alone.", "The cut leaves half of one plane on each side, and a face that ends in a whole plane can have very different values.", "The cut breaks 9.8 Cu–O (1.96 Å) bonds per nm², besides 4.9 Cu–O (2.57 Å) contacts, for the two new faces together.", "The slab's atoms weren't shaken in DFT, so any distortion that orders the orbitals at the face may have been missed. In our tests with a U on six faces whose ions have a choice of orbitals, shaking lowered two surface energies, by 12 and 23%.", "The slab is bare and stoichiometric. A learned potential (PET-OMat) chose its cut and starting positions, from which r²SCAN relaxed it, with its middle held. A reconstruction may have been missed.", "The remaining notes are on the crystal's structure and ground state.", "r²SCAN can choose the wrong magnetic order, or give one to a crystal that really has none."], "caution": "Some of these results are doubtful; see the notes after them.", "structure": {"cell": {"a": 14.124, "b": 5.775, "c": 5.036, "beta": 107.42}, "sites": [["Cu", "4e", 0.25, 0.25, 0], ["U", "2c", 0, 0, 0.5], ["P", "4i", 0.3502, 0, 0.5822], ["O", "4i", 0.0928, 0, 0.8365], ["O", "4i", 0.2796, 0, 0.276], ["O", "4i", 0.284, 0, 0.7806], ["O", "8j", 0.0878, 0.2815, 0.3671]], "relaxed_in": "r²SCAN", "starting_structure": "a calculated one from the Materials Project", "slab": {"atoms": 90, "thickness_A": 28.8, "surface_cell": {"a": 5.78, "b": 7.63, "gamma": 112.2}}}, "values": {"surface_energy_J_per_m2": 0.59, "ionisation_energy_eV": 7.31, "electron_affinity_eV": 5.55, "ionisation_energy_hse06_eV": 8.29, "electron_affinity_hse06_eV": 4.25, "gap_at_face_eV": 1.28, "filled_surface_states_above_valence_top_eV": 0.18, "empty_surface_states_below_conduction_bottom_eV": 0.29, "tensile_surface_stress_averaged_over_directions_N_per_m": -1.7, "outer_atoms_move_out_from_slab_middle_A": {"Cu": -0.79}, "moment_within_spheres_of_topmost_atoms_μB": {"Cu": 0.62}, "their_moment_within_spheres_in_the_crystal_μB": {"Cu": 0.71}}, "ground_state": {"method": "r²SCAN", "program": "dft", "energy_above_hull_meV_per_atom": 0, "magnetic_order": "antiferromagnetic"}, "notes_on_the_results": {"notes": ["Relaxing forms new Cu–O bonds of 1.84 Å in place of severed ones.", "It moves Cu atoms by up to 1.0 Å, so the values are of a face that has rearranged, and may no longer end as it was cut.", "The band edges in HSE06 rest on its gap for the crystal, of 4.04 eV. Spin–orbit coupling, which is left out, may narrow this gap, as it does those of UO₃'s forms by 0.4 to 1.0 eV (Wei et al., 2025). Without it, HSE06's gaps for four of those are 0.3 to 1.3 eV wider than the measured ones. A uranyl group also absorbs light from about 2.5 eV (Skrodzki et al., 2018, Sci. Rep. 8, 11629), by an excitation within the group, which a band gap leaves out.", "The values leave out spin–orbit coupling, which takes the crystal's gap from 1.76 to 1.67 eV, and can move both band edges.", "The remaining notes are on the crystal's structure and ground state.", "Without a U, the gap in r²SCAN of a compound with moments on an open d shell can be several times too narrow."]}, "run_times": {"this_property": ["The learned potential PET-OMat, first guess at the structure, which DFT may not use (30 atoms): 9 s on 4 vCPUs (AMD EPYC).", "The learned potential PET-OMat, screening and relaxations of candidate slabs, 4 runs: from 2.3 min (at most 96 atoms, 1 face) to 17 min (at most 200 atoms, 7 faces) on 16 vCPUs (AMD EPYC), summing to 35 min.", "r²SCAN relaxation in a fixed cell, 6 runs (spin-polarised, cell with vacuum): from 78 s (60 atoms, 6 k-points, 7 steps) to 7.3 min (150 atoms, 8 k-points, 9 steps) on 16 vCPUs (AMD EPYC), summing to 20 min.", "r²SCAN single point, 12 runs (spin-polarised): from 15 s (30 atoms, 36 k-points) to 3.2 min (150 atoms, 10 k-points, cell with vacuum) on 16 vCPUs (AMD EPYC), summing to 14 min.", "r²SCAN single point with band energies, 4 runs (spin-polarised): from 13 s (30 atoms, 24 k-points, bands at 1 k-point) to 6.8 min (150 atoms, 10 k-points, bands at 18 k-points, cell with vacuum) on 16 vCPUs (AMD EPYC), summing to 15 min.", "HSE06 single point with band energies (30 atoms, 24 k-points, bands at 1 k-point, spin-polarised): 11 min on 16 vCPUs (AMD EPYC).", "HSE06 single point, unfinished (60 atoms, 6 k-points, spin-polarised, cell with vacuum): 20 h on 16 vCPUs (AMD EPYC).", "HSE06 single point, unfinished (90 atoms, 6 k-points, spin-polarised, cell with vacuum): 13 h on 32 vCPUs (AMD EPYC).", "HSE06 single point (60 atoms, 6 k-points, spin-polarised, cell with vacuum): 42 min on 16 vCPUs (AMD EPYC).", "Together these used 756 vCPU-hours.", "These runs were for 3 cuts of its faces together."]}}